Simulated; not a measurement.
{"formula": "Gd3NbO7", "space_group": "C222_1", "property": "barrier to an ion's migration", "of": {"ion": "Gd", "charge": 3, "mechanism": "vacancy", "path": "the easiest that leads in all three directions"}, "method": {"name": "r²SCAN in a supercell, on paths from nudged elastic bands in the learned potential PET-OMat", "program": "The DFT code, with UPET 0.3.1 and ASE 3.30 for the paths", "known_error": ""}, "notes": ["The barrier is the least energy, above the lowest form of one isolated vacancy, at which the hops that were found join into one network in three directions. The energy to make the vacancy, its binding to other defects, and zero-point motion are left out.", "The potential's own figures come from structures that the learned potential PET-OMat relaxed and DFT didn't. The potential was trained on PBE, and has no notion of charge.", "Within one search, any second potential only recalculates the energies, with no atom moved, and its figures aren't given here.", "An element's sites are numbered in the order in which the structure lists them.", "The search follows a limited number of forms and hops, and can miss a lower path.", "Fixed settings of the search for hops, unless a run says otherwise: BFGS relaxes the defect's forms to 0.015 eV/Å or for 150 steps, whichever comes first. Each hop is first relaxed halfway along, in up to 5 of the roomiest ways past the atoms in between. Only hops that may bear on a barrier, and a few more, get a band, by one of those ways. Another way gets one only if its middle lies below that band's top, so a lower way can be missed. A band starts with 5 to 9 images between its ends, and has springs of 1 eV/Å² and the improved tangent. FIRE moves it to 0.3 eV/Å or for 25 steps, and then, with its top image climbing and looser limits for the others, to 0.04 eV/Å or for 80 steps. A band that passes a resting place is split there. A top image that hasn't settled is then moved on its own, by BFGS. A hop is given up if its ends relax to other places, if over 0.12 eV/Å is left on its top image, or if an atom jumps over 2.2 Å between images. In a larger cell BFGS relaxes each form and saddle to 0.01 eV/Å or for 110 steps, with a saddle kept from moving along its unstable mode, or along its band if none is found. It counts as lost there if its fastest atom's distance to one of its 4 nearest neighbours changes by over 0.3 Å. Any band still running 120 minutes into the search is stopped, and so is any relaxation at 180 minutes.", "Fixed settings of the denser bands in PET-OMat: up to 12 hops that still have no saddle, and may decide the easiest path or the barrier that was asked for, get such bands from two starts, and keep the lower. Those have 7 to 35 images between their ends, whatever number the run has set, and springs of 5 eV/Å². FIRE moves them whole for up to 250 steps, and only then do their top images climb, by BFGS. They are given up 220 minutes into the search, and in this potential the search's other two limits on time are 180 minutes longer than usual.", "Fixed settings of DFT's correction of a hop: it takes up to 10 quasi-Newton steps, which start from the potential's force constants and move no atom over 0.2 Å. They end once the next is predicted to change the energy by under 0.02 eV, or 0.06 after the last that is allowed, and that change is added. A saddle whose first forces reach 0.15 eV/Å (rms) is also tested by a step off it, if any step is left.", "The remaining notes are on the crystal's structure and ground state.", "In a wide-gap oxide of Ti, V, Nb, Ta, Mo or W, the gap in r²SCAN is typically 0 to 15% below the measured edge of absorption, by our tests.", "r²SCAN can choose the wrong magnetic order, or give one to a crystal that really has none."], "caution": "Some of these results are doubtful; see the notes after them.", "values": {"barrier_in_all_three_directions_eV": 2.42, "hops_calculated_in_DFT": [{"between": "Gd1 and Gd2", "length_Å": 3.82, "saddle_above_the_lowest_form_eV": 2.12}, {"between": "Gd2 and Gd2", "length_Å": 3.79, "saddle_above_the_lowest_form_eV": 2.37}, {"between": "Gd1 and Gd2", "length_Å": 3.6, "direction": "along ⟨111⟩", "saddle_above_the_lowest_form_eV": 2.42}], "energy_above_the_lowest_form_eV": {"Gd1": 0.0, "Gd2": 0.38}, "neighbours_of_the_moving_ion": {"at_the_limiting_saddle": "4 O at 2.11 to 2.32 Å", "nearest_other_atom_there": "O at 2.76 Å", "nearest_O_when_it_is_on_its_lattice_site": "7 at 2.24 to 2.50 Å"}, "by_the_learned_potential_alone": {"barrier_in_all_three_directions_without_size_correction_eV": null, "energies_along_the_limiting_hop_without_size_correction_eV": [0.0, 0.21, 1.34, 2.0, 1.91, 1.68, 1.15, 0.44, 0.14], "limiting_hop_bows_by_Å": 0.4}}, "structure": {"cell": {"a": 7.6, "b": 10.618, "c": 7.522}, "sites": [["Gd", "4a", 0.0347, 0, 0], ["Gd", "8c", 0.2325, 0.2685, 0.7593], ["Nb", "4a", 0.5023, 0, 0], ["O", "4b", 0, 0.1288, 0.25], ["O", "4b", 0, 0.5654, 0.25], ["O", "4b", 0, 0.8612, 0.25], ["O", "8c", 0.1763, 0.373, 0.0439], ["O", "8c", 0.2041, 0.3778, 0.4772]], "relaxed_in": "r²SCAN", "starting_structure": "a calculated one from the Materials Project"}, "ground_state": {"method": "r²SCAN", "program": "dft", "energy_above_hull_meV_per_atom": 0, "magnetic_order": "antiferromagnetic", "kind_of_order_is_decided_in_this_method": false}, "notes_on_the_results": {"notes": ["The supercell has 88 atoms and repeats every 10.7 Å, with the crystal's lattice held. The vacancy is made by removing Gd³⁺, against a uniform background charge, so no polaron goes with it. A real vacancy may take a lower charge than that.", "As the potential relaxes it in this supercell, without DFT, the vacancy is lowest at Gd1. It is 0.14 eV higher at Gd2.", "The barrier isn't corrected for the strain between the defect and its periodic copies, which is often worth 0.1 eV. The potential's correction, from a cell of 176 atoms (13.1 Å), wasn't applied, since the potential misses r²SCAN's energy for a form or saddle here by over 0.2 eV. With the larger cell's energies, the potential's own barrier would go from 2.00 to 2.06 eV. No elastic band was run there, and its forms and saddles were only relaxed again, so one of them may have turned into another. By a sum over point charges, the charge's interaction with its copies makes the barrier too high by about 1.3 eV divided by the static permittivity, which wasn't calculated.", "The supercell's net moment is 7.0 μB with the vacancy at rest, and 7.0 at the saddle, where the moving Gd has 6.8. Each was started from one pattern of spins, and other states of the spins or orbitals, which weren't searched, could shift the barrier. Hops that differ only in the spins of their two sites count as one, so another of them may be lower.", "On the potential's vacancy and saddle, r²SCAN found forces of 0.10 eV/Å (rms). Relaxing them in r²SCAN moved atoms by up to 0.09 Å. That took 1 step for the vacancy and 1 step for the saddle.", "Of 10 candidate hops, the potential has a finished band for 8. With no correction for the cell's size, it has the limiting hop's top at 2.00 eV. The lowest hops that this calculation left to the potential are one from Gd2 to Gd2, of 4.07 Å along a, with its top at 2.04 eV; one from Gd2 to Gd2, of 3.54 Å along a, at 2.69 eV; one from Gd1 to Gd1, of 3.80 Å in the ac plane, at 2.81 eV. Those with no finished band include one from Gd2 to Gd2, of 5.32 Å, whose roughly relaxed middle lies at 4.35 eV.", "The easiest path, which crosses the crystal along c, takes 2.35 eV, by a calculation that rests partly on structures which only the potential relaxed.", "The potential's own barrier has no value, since the vacancy's forms shift against each other by 0.17 eV between supercells of 88 and 176 atoms. Taken as they stand, its energies give 2.00 eV in this supercell. PET-OMat takes no spins as input, and learned mostly from parallel ones.", "The remaining notes are on the crystal's structure and ground state.", "The magnetic order is undecided, since the lowest states are too close to rank with confidence.", "The gap depends on the order: in r²SCAN and on the same k-points, another state, with a net moment of 7.0 μB per formula unit, has a gap that is 0.16 eV narrower."]}, "run_times": {"this_property": ["The learned potential PET-OMat, relaxations and nudged elastic bands for a vacancy's hops, then single points of the smaller cell in MACE-MPA-0 (87 atoms, at least 8 paths, minima and saddles relaxed again with 175 atoms): 36 min on 16 vCPUs (AMD EPYC).", "The learned potential PET-OMat, finite-difference Hessian to precondition DFT's steps, 5 runs (87 atoms): 75 s to 1.9 min each on 4 vCPUs (AMD EPYC), summing to 7.7 min.", "r²SCAN single point, 11 runs (87 atoms, 1 k-point, spin-polarised, charged cell): 23 to 34 s each on 16 vCPUs (AMD EPYC), summing to 4.9 min.", "Together these used 11 vCPU-hours."]}}